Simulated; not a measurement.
{"formula": "Y3Mg3PdAg2", "space_group": "P-62m", "property": "Bader charges", "method": {"name": "r²SCAN, with Bader's analysis of the density", "program": "our DFT code", "known_error": "In our tests on over 100 crystals, our DFT code's and VASP's mean charges of an element differed by 0.01 e in the median, and by about 0.3 e at most, in perchlorates, where our DFT code's match a calculation with all the electrons."}, "notes": ["A Bader charge is not an oxidation state: in a salt it's usually smaller, and in an alloy it also counts how the atoms share the space.", "Our own script averages the atoms' charges, and gives any maximum of the density on a bond between two like atoms of a non-metal or metalloid to those atoms.", "Electrons between the atoms, as in an electride, count as an atom's unless the density has a maximum there."], "structure": {"cell": {"a": 7.563, "c": 4.167}, "sites": [["Y", "3f", 0.4061, 0, 0], ["Mg", "3g", 0.7617, 0, 0.5], ["Pd", "1a", 0, 0, 0], ["Ag", "2d", "1/3", "2/3", 0.5]], "relaxed_in": "r²SCAN", "starting_structure": "a calculated one from the Open Quantum Materials Database"}, "values": {"mean_charges_e": {"Y": 1.57, "Mg": 1.28, "Pd": -3.44, "Ag": -2.56}, "mean_basin_volumes_Å3": {"Y": 18.3, "Mg": 9.0, "Pd": 44.7, "Ag": 40.0}}, "ground_state": {"method": "r²SCAN", "program": "our DFT code", "energy_above_hull_meV_per_atom": 12, "magnetic_order": "none"}, "run_times": {"this_property": ["Our DFT code, r²SCAN single point with Bader charges (9 atoms, 588 k-points): 28 s on 4 vCPUs (AMD EPYC)."]}}